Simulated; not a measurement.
{"formula": "Sr2AgAu3Zn4", "space_group": "P-4m2", "property": "electric field gradients and quadrupole couplings", "method": {"name": "r²SCAN", "program": "dft", "known_error": "These runs use's own PAW data, which differ from the ground state's."}, "notes": ["The gradients are for atoms at rest. Vzz is the tensor's principal value of largest size. A coupling is the size of eQVzz/h, for the isotope's tabulated quadrupole moment Q (Stone, IAEA, INDC(NDS)-0833, 2021). A site's number counts its element's sites in the structure's order.", "Spin–orbit coupling is left out, which can move the gradients at and beside Au. In our tests it moved some heavy elements' by next to nothing, and Bi's in Bi₂Se₃ by over half.", "At Sr, Ag, Zn1, Zn2 and Zn3, a coarser mesh of k-points may change the gradient by up to a quarter, or by 0.04 × 10²¹ V/m² where it is small."], "caution": "Some of these results are doubtful; see the notes after them.", "values": {"sites": {"Sr": {"Vzz_1e21_V_per_m2": 1.24, "asymmetry": 0.46, "isotope": "87Sr", "quadrupole_coupling_size_MHz": 9.17, "highest_NQR_line_MHz": 1.5}, "Ag": {"Vzz_1e21_V_per_m2": 6.43, "asymmetry": 0.0}, "Au1": {"Vzz_1e21_V_per_m2": 13.2, "asymmetry": 0.0, "Vzz_axis": "along c", "isotope": "197Au", "quadrupole_coupling_size_MHz": 174, "highest_NQR_line_MHz": 87.1}, "Au2": {"Vzz_1e21_V_per_m2": -7.98, "asymmetry": 0.04, "Vzz_axis": "along c (towards a neighbouring Zn)", "isotope": "197Au", "quadrupole_coupling_size_MHz": 106, "highest_NQR_line_MHz": 52.8}, "Zn1": {"Vzz_1e21_V_per_m2": 1.25, "asymmetry": 0.0, "isotope": "67Zn", "quadrupole_coupling_size_MHz": 3.68, "highest_NQR_line_MHz": 1.1}, "Zn2": {"Vzz_1e21_V_per_m2": 1.41, "asymmetry": 0.0, "isotope": "67Zn", "quadrupole_coupling_size_MHz": 4.16, "highest_NQR_line_MHz": 1.25}, "Zn3": {"Vzz_1e21_V_per_m2": -2.88, "asymmetry": 0.85, "isotope": "67Zn", "quadrupole_coupling_size_MHz": 8.48, "highest_NQR_line_MHz": 2.3}}}, "structure": {"cell": {"a": 4.514, "c": 10.448}, "sites": [["Sr", "2g", 0, 0.5, 0.25], ["Ag", "1a", 0, 0, 0], ["Au", "1b", 0.5, 0.5, 0], ["Au", "2g", 0, 0.5, 0.6288], ["Zn", "1c", 0.5, 0.5, 0.5], ["Zn", "1d", 0, 0, 0.5], ["Zn", "2g", 0, 0.5, 0.8742]], "relaxed_in": "r²SCAN", "starting_structure": "a calculated one from the Alexandria database"}, "ground_state": {"method": "r²SCAN", "program": "dft", "energy_above_hull_meV_per_atom": 4, "magnetic_order": "none"}, "notes_on_the_results": {"notes": ["By Löwdin's projections in the DFT code, Au1's d orbitals hold 9.76 electrons, and dxy + dx²−y² − (dxz + dyz)/2 − dz² is 0.00, with z along the axis of Vzz; Au2's d orbitals hold 9.75 electrons, and dxy + dx²−y² − (dxz + dyz)/2 − dz² is −0.01, with z along the axis of Vzz. These counts move charge from anions to cations, so they compare only between sites with like neighbours, and to about 0.03 electron. A positive imbalance makes Vzz more positive, but uneven p orbitals, which aren't counted, often outweigh it.", "The gradient at Au1 and Au2 is less sure than the known error says. Those of linear gold(I) were 11 to 38% too small, and those of square-planar gold(III) up to 1.9 mm/s off, most of all where the measured one is near zero.", "Where the asymmetry is near 1, Vzz's sign and axis say little."]}, "run_times": {"this_property": ["r²SCAN single point with electric field gradients (10 atoms, 1,960 k-points): 1.8 min on 4 vCPUs (Intel Xeon).", "r²SCAN single point with electric field gradients on a coarser k-mesh as a check (10 atoms, 864 k-points): 39 s on 4 vCPUs (Intel Xeon).", "r²SCAN single point (10 atoms, 432 k-points): 35 s on 4 vCPUs (AMD EPYC).", "Together these used 12 vCPU-minutes."]}}